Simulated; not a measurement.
{"property": "segregation of a dopant, solute or vacancy to a planar fault", "host": "Rh", "host_structure": "fcc", "fault": "intrinsic stacking fault on (1 1 1)", "guest": "Ti on a site of Rh", "series": ["Guests on sites of Rh at the intrinsic stacking fault on (1 1 1) in fcc Rh"], "definition": "A segregation energy is that of the cell with the guest at a site, less that with it at the reference, 12.1 Å from the fault's middle. A negative one means that the fault binds the guest.", "method": "r²SCAN, with plane waves and PAW, in a fixed periodic cell of 132 sites, in which the faults lie 24 Å apart and the guest 9.3 Å from its images. The learned potential PET-MAD, which knows no charge, relaxed 15 starts, with the guest or its neighbours pushed off each site. r²SCAN relaxed every atom, from each ideal site, keeping each start's symmetry. The plane waves faded out smoothly about a cutoff of 450 eV, with Gaussian smearing of 0.2 eV, and energies are taken to zero width. It was relaxed on 4×4×1 k-points, and its energy is on 7×7×2. The DFT code's search for lower electronic states ran on each final structure, on the coarser mesh, and included magnetic ones. PBEsol and RPBE repeated the main sites as single points on r²SCAN's structures, at 360 and 360 eV. The structures were scaled by 0.995 for PBEsol and 1.014 for RPBE, which brings the pure host to that functional's own volume. There is no spin–orbit coupling, and no vibration or temperature. Neighbours are listed out to 3.28 Å, or to 1.22 times the nearest one's distance if that is more.", "known_errors": "No segregation energy has been checked directly. The changes that they imply in an intrinsic fault's energy missed their check against four measured alloys of Cu and Ag, with 5 to 10% of solute: all fell, as measured, but the median error was 75% (8 mJ/m²), and the three of Cu fell too far. Wider or longer cells, or denser k-meshes, moved the energies of ten substitutional solutes in nonmagnetic elemental metals by 0.005 eV (5%) on average, and at most by 0.02. Larger cells weren't tried in compounds. A search with three times the starts and no symmetry changed one of 13 cases drawn at random, none of them an interstitial, by over 0.01 eV. That was Ni in TiN, by 0.06, which can leave its site in several directions. A metal's expansion is an estimate, corrected by the finer mesh's stress and a guessed stiffness, and can differ by 0.05 Å from its relaxed structure's.", "segregation_energy_on_the_site_nearest_the_fault's_middle_eV": {"r2SCAN": -0.185, "PBEsol": -0.188, "RPBE": -0.162}, "agreement": "The methods agree on the sign. They span 0.026, or 15% of their mean size.", "sites": [{"height_ang": -1.11, "segregation_energy_eV": {"r2SCAN": -0.185, "PBEsol": -0.188, "RPBE": -0.162}, "r2SCAN": {"without_the_guest": {"stacking": "hexagonal", "neighbours_ang": "9 Rh at 2.687, 3 Rh at 2.702", "bader_charge_e": -0.01}, "neighbours_ang": "3 Rh at 2.655, 6 Rh at 2.677, 3 Rh at 2.692", "move_off_the_site_ang": 0.04, "bader_charge_e": 1.54, "segregation_on_the_coarser_mesh_eV": -0.27}}, {"height_ang": -3.3, "segregation_energy_eV": {"r2SCAN": -0.146, "PBEsol": -0.127, "RPBE": -0.117}, "r2SCAN": {"without_the_guest": {"stacking": "cubic", "neighbours_ang": "6 Rh at 2.684, 6 Rh at 2.688", "bader_charge_e": 0.01}, "neighbours_ang": "3 Rh at 2.651, 6 Rh at 2.666, 3 Rh at 2.706", "move_off_the_site_ang": 0.04, "bader_charge_e": 1.55, "segregation_on_the_coarser_mesh_eV": -0.177}}, {"height_ang": -5.49, "segregation_energy_eV": {"r2SCAN": 0.017}, "r2SCAN": {"without_the_guest": {"stacking": "cubic", "neighbours_ang": "3 Rh at 2.683, 9 Rh at 2.688", "bader_charge_e": 0.0}, "neighbours_ang": "6 Rh at 2.669, 6 Rh at 2.675", "move_off_the_site_ang": 0.0, "bader_charge_e": 1.55, "segregation_on_the_coarser_mesh_eV": 0.013}}, {"height_ang": -9.88, "segregation_energy_eV": {"r2SCAN": 0.0}, "r2SCAN": {"without_the_guest": {"stacking": "cubic", "neighbours_ang": "12 Rh at 2.688", "bader_charge_e": 0.0}, "neighbours_ang": "6 Rh at 2.668, 6 Rh at 2.677", "move_off_the_site_ang": 0.0, "bader_charge_e": 1.55, "segregation_on_the_coarser_mesh_eV": -0.004}}, {"height_ang": 12.07, "role": "the reference", "stands_at_eV": 0.0, "r2SCAN": {"without_the_guest": {"stacking": "cubic", "neighbours_ang": "12 Rh at 2.688", "bader_charge_e": 0.0}, "neighbours_ang": "6 Rh at 2.669, 6 Rh at 2.676", "move_off_the_site_ang": 0.0, "bader_charge_e": 1.55}}], "change_in_the_fault's_energy_for_each_percent_of_those_sites_mJ_per_m2": {"about": "It's an estimate for dilute guests spread at random, with no segregation. One part sums the energies on the 6 atomic planes of Rh nearest the fault, and is uncertain by about 0.8, from the reference alone. The other is from the fault's own stress, as each per cent changes the lattice by +0.025%, taken as alike along all axes.", "r2SCAN": -16.4, "its_parts": {"from_the_sites": -16.1, "from_the_lattice": -0.4}}, "relaxation_volume_at_the_reference_from_the_cell's_pressure_r2SCAN_ang3": 1.0, "clean_fault_r2SCAN": {"energy_mJ_per_m2": 248, "expansion_along_the_normal_ang": 0.0, "volume_for_each_site_ang3": 13.73}, "perfect_crystal_r2SCAN": {"space_group": "Fm-3m (225)", "unstrained_cell_to_which_the_indices_refer": {"a_ang": 3.801, "b_ang": 3.801, "c_ang": 3.801, "alpha": 90.0, "beta": 90.0, "gamma": 90.0}, "bulk_modulus_at_fixed_shape_and_sites_GPa": 281}, "structures_r2SCAN": {"about": "The atoms are those nearest the guest, in Å from it, with z along the fault's normal.", "cell_ang": [[8.063, -4.655, 0.0], [0.0, 9.311, 0.0], [0.0, 0.0, 24.144]], "at_a_height_of_-1.11_ang": ["Ti 0.000 0.000 0.000", "Rh 1.353 0.781 2.146", "Rh 0.000 -1.563 2.146", "Rh -1.353 0.781 2.146", "Rh 1.334 2.320 -0.041", "Rh 2.676 -0.005 -0.041", "Rh -1.342 -2.315 -0.041", "Rh 1.342 -2.315 -0.041", "Rh -2.676 -0.005 -0.041", "Rh -1.334 2.320 -0.041", "Rh 1.333 0.770 -2.209", "Rh 0.000 -1.539 -2.209", "Rh -1.333 0.770 -2.209", "Rh -2.689 -1.552 2.168", "Rh 2.689 -1.552 2.168", "Rh 0.000 3.105 2.168", "Rh -2.684 -1.550 -2.228", "Rh 2.684 -1.550 -2.228", "Rh 0.000 3.099 -2.228", "Rh 0.000 0.000 4.344", "Rh 2.685 3.103 2.167", "Rh 4.030 0.774 2.167", "Rh -1.345 -3.877 2.167", "Rh 1.345 -3.877 2.167", "Rh -4.030 0.774 2.167", "Rh -2.685 3.103 2.167", "Rh 4.031 2.327 -0.040", "Rh 0.000 -4.655 -0.040", "Rh -4.031 2.327 -0.040", "Rh 2.687 3.100 -2.229"], "at_the_reference": ["Ti 0.000 0.000 0.000", "Rh 1.334 2.311 0.000", "Rh 2.669 0.000 0.000", "Rh -1.334 -2.311 0.000", "Rh 1.334 -2.311 0.000", "Rh -2.669 0.000 0.000", "Rh -1.334 2.311 0.000", "Rh 1.337 0.772 -2.187", "Rh -1.337 -0.772 2.187", "Rh 1.337 -0.772 2.187", "Rh 0.000 -1.543 -2.187", "Rh 0.000 1.543 2.187", "Rh -1.337 0.772 -2.187", "Rh 2.685 1.550 2.189", "Rh -2.685 -1.550 -2.189", "Rh 0.000 -3.101 2.189", "Rh 2.685 -1.550 -2.189", "Rh -2.685 1.550 2.189", "Rh 0.000 3.101 -2.189", "Rh 1.342 0.775 4.387", "Rh -1.342 -0.775 -4.387", "Rh 0.000 -1.550 4.387", "Rh 1.342 -0.775 -4.387", "Rh -1.342 0.775 4.387", "Rh 0.000 1.550 -4.387", "Rh -4.031 -0.779 2.193", "Rh 2.690 3.101 -2.193", "Rh -2.690 -3.101 2.193", "Rh 4.031 0.779 -2.193", "Rh -1.341 -3.880 -2.193"]}, "run_times": ["r²SCAN relaxation of the perfect crystal, in the DFT code (1 atoms): 13 s on 8 vCPUs (AMD EPYC).", "r²SCAN relaxation of a fault, with single points of it and of the perfect crystal, in the DFT code (11 atoms): 267 s on 16 vCPUs (AMD EPYC).", "a search of a guest's sites and forms on the learned potential PET-MAD (132 atoms): 61 s on 16 vCPUs (AMD EPYC).", "r²SCAN runs of the wide cell without a guest, in the DFT code, 2 runs (132 atoms): 100 to 260 s each on 16 vCPUs (AMD EPYC).", "r²SCAN relaxation and single point of a guest at one site, in the DFT code, 5 runs (132 atoms): 1,174 to 2,160 s each on 16 vCPUs (AMD EPYC).", "PBEsol search for the perfect crystal's volume, in the DFT code (1 atoms): 7 s on 8 vCPUs (AMD EPYC).", "PBEsol single points on r²SCAN's structures, in the DFT code, 3 runs (132 atoms): 323 to 722 s each on 16 vCPUs (AMD EPYC).", "RPBE search for the perfect crystal's volume, in the DFT code (1 atoms): 8 s on 8 vCPUs (AMD EPYC).", "RPBE single points on r²SCAN's structures, in the DFT code, 3 runs (132 atoms): 456 to 1,135 s each on 16 vCPUs (AMD EPYC, Intel Xeon)."]}